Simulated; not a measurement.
{"formula": "C22H32CdN12O10", "space_group": "P-1", "property": "spin–orbit splittings at the band edges", "method": {"name": "r²SCAN with spin–orbit coupling", "program": "dft", "known_error": "In our tests on 11 semiconductors with no atom heavier than tellurium, r²SCAN's split-off energies were typically 5% under the measured ones (in Carrier and Wei, arXiv:cond-mat/0403409), while its gaps are usually too narrow, and its spin splittings have had only one test against measurement (Sakano et al., arXiv:1205.3005)."}, "notes": ["The bands, and so the gap, were made self-consistent with spin–orbit coupling, with no atom moved.", "The crystal has an inversion, which with time reversal keeps every level twofold, so no band's spins are split.", "Coordinates of k are in the reciprocal axes of the conventional cell.", "The remaining notes are on the crystal's structure and ground state.", "In a crystal of molecules, the gap in r²SCAN+rVV10 was typically 35 to 45% narrower than by G₀W₀ in our tests."], "values": {"r²SCAN_gap_without_the_coupling_eV": 3.02, "r²SCAN_gap_with_the_coupling_eV": 3.02, "valence_top_at": "zone-boundary point k = (0, 0.5, 0)", "conduction_bottom_at": "near k = (0.42, −0.08, 0.33)", "valence_spin_splitting_meV": 0, "valence_spin_splitting_coefficient_α_eV_Å": 0, "conduction_spin_splitting_meV": 0, "conduction_spin_splitting_coefficient_α_eV_Å": 0}, "structure": {"cell": {"a": 8.479, "b": 8.82, "c": 10.583, "alpha": 107.53, "beta": 107.1, "gamma": 102.75}, "sites": [["Cd", "1a", 0, 0, 0], ["C", "2i", 0.1148, 0.7119, 0.4503], ["C", "2i", 0.1343, 0.2319, 0.4966], ["C", "2i", 0.1812, 0.5003, 0.666], ["C", "2i", 0.2277, 0.6039, 0.1109], ["C", "2i", 0.2928, 0.4942, 0.0347], ["C", "2i", 0.3578, 0.556, 0.6905], ["C", "2i", 0.3786, 0.1643, 0.4498], ["C", "2i", 0.4359, 0.4482, 0.621], ["C", "2i", 0.4431, 0.2725, 0.8754], ["C", "2i", 0.4622, 0.5557, 0.04], ["C", "2i", 0.478, 0.828, 0.193], ["O", "2i", 0.0343, 0.8758, 0.1658], ["O", "2i", 0.0377, 0.0899, 0.4084], ["O", "2i", 0.1055, 0.2583, 0.1863], ["O", "2i", 0.2719, 0.0279, 0.0099], ["O", "2i", 0.4086, 0.5168, 0.3625], ["N", "2i", 0.0697, 0.342, 0.5712], ["N", "2i", 0.1442, 0.6258, 0.7454], ["N", "2i", 0.2973, 0.7569, 0.8173], ["N", "2i", 0.3155, 0.7687, 0.1872], ["N", "2i", 0.3139, 0.2875, 0.5264], ["N", "2i", 0.4262, 0.7187, 0.7865], ["H", "2i", 0.0236, 0.3111, 0.2161], ["H", "2i", 0.0422, 0.9581, 0.256], ["H", "2i", 0.1332, 0.7688, 0.3749], ["H", "2i", 0.0981, 0.5574, 0.1111], ["H", "2i", 0.1484, 0.856, 0.1869], ["H", "2i", 0.157, 0.6022, 0.4315], ["H", "2i", 0.19, 0.8036, 0.5601], ["H", "2i", 0.2231, 0.3432, 0.2385], ["H", "2i", 0.2099, 0.3631, 0.9738], ["H", "2i", 0.2999, 0.9383, 0.9474], ["H", "2i", 0.3111, 0.214, 0.8651], ["H", "2i", 0.3258, 0.0435, 0.4556], ["H", "2i", 0.3792, 0.1181, 0.0864], ["H", "2i", 0.339, 0.1485, 0.3375], ["H", "2i", 0.4527, 0.0372, 0.7465], ["H", "2i", 0.4793, 0.7876, 0.498]], "relaxed_in": "r²SCAN+rVV10", "starting_structure": "a measured one from the Crystallography Open Database"}, "ground_state": {"method": "r²SCAN+rVV10", "program": "dft", "energy_above_hull_meV_per_atom": 178, "magnetic_order": "none"}, "notes_on_the_results": {"notes": ["Without the coupling, neither edge is a threefold level that lies clear of the other bands, so no split-off energy is given.", "The remaining notes are on the crystal's structure and ground state.", "Its volume ends 6% smaller than in the measured structure from which it began. The calculation leaves out thermal and zero-point expansion."]}, "run_times": {"this_property": ["r²SCAN single point, 2 runs (77 atoms): 8 s (18 k-points) and 18 s (72 k-points) on 16 vCPUs (AMD EPYC).", "r²SCAN single point with band energies, 3 runs (77 atoms, 18 k-points): from 8 s (bands at 15 k-points) to 25 s (bands at 97 k-points) on 16 vCPUs (AMD EPYC), summing to 55 s.", "r²SCAN+SOC single point with band energies (77 atoms, 18 k-points, with a search for the band edges over many further k-points): 29 s on 16 vCPUs (AMD EPYC).", "Together these used 29 vCPU-minutes."]}}